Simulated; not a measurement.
{"material": "amorphous W₆₉Y₃₁", "family": "amorphous metals", "design": {"base": "W", "second": "Y", "second_percent": 31, "third": null, "third_percent": 0, "fourth": null, "fourth_percent": 0}, "nominal_atomic_percent": {"W": 69.0, "Y": 31.0}, "method": "One cell of this glass, which learned potentials quenched from the melt and DFT then relaxed. One cell's values scatter about the glass's. So fast a quench leaves more disorder than a real glass has, and the composition may really crystallise or unmix. VASP then calculated the cells in r²SCAN at one k-point, without spin. A cell counts as relaxed if no force is over 0.15 eV/Å. A learned potential proposes how the ions follow a strain, and directions in which it slides are pinned. That can leave one cell's modulus a fifth too high. The moduli are Voigt's averages, an upper bound. Neighbours are counted within the mean of their solid-angle shells, and their means are over the atoms. The mean bond length is over all those pairs. The check against measurements used each kind of bond's median instead, and not this mean. The formation energy is from the elements' crystals and molecules, whose runs had their own cutoff and k-meshes, with no correction.", "check_against_measurements": {"summary": "Against measurements on amorphous metals, this method's mean error, and its root-mean-square error in a change, were: density 3% high and 9% (31 cases); Young's modulus 9% low and 17% (58 cases, and 2 with no value). Over amorphous materials of all sorts, they were 1% high and 2% for 50 bond lengths, and 1% high and 13% for 53 coordination numbers. No formation energy or thermal conductivity was compared. Magnetisations were compared almost only for alloys rich in Fe, Co and Ni. The spins start parallel, so a dilute alloy can keep a moment here and really be no ferromagnet, as Co₄₅Y₅₅ did, with 0.12 T.", "properties": {"density": {"bar": "missed, with an error in a change of 9%, against a bar of 5.5% and 80% for predicting no change", "least_change_taken_as_resolved": "10%"}, "Young's modulus": {"bar": "missed, with an error in a change of 17% (20% among films), against a bar of 11% and 81% for predicting no change", "least_change_taken_as_resolved": "22%"}}}, "atoms_in_the_cell": {"W": 67, "Y": 30}, "density_g_per_cm3": 12.386, "youngs_modulus_gpa": null, "mean_coordination": 12.454, "mean_bond_length_angstrom": 3.123, "formation_energy_ev_per_atom": 0.458, "bulk_modulus_gpa": null, "shear_modulus_gpa": null, "failures": [], "structure_from_the_learned_potential": {"cubic_cell_side_angstrom": 12.64, "positions_angstrom": {"W": [[9.646, 9.949, 1.593], [6.442, 10.142, 4.424], [8.636, 3.602, 11.539], [0.194, 1.17, 11.642], [3.017, 2.132, 4.945], [7.264, 1.552, 11.838], [8.945, 10.945, 4.011], [0.788, 3.708, 6.493], [9.958, 7.616, 10.026], [11.052, 11.835, 0.186], [5.309, 9.946, 12.241], [1.845, 0.07, 3.657], [7.555, 7.595, 8.127], [6.234, 4.577, 12.017], [8.713, 0.027, 1.582], [12.111, 7.426, 11.507], [3.801, 1.086, 2.181], [10.522, 5.33, 11.693], [8.722, 6.326, 5.644], [7.956, 6.335, 11.098], [7.692, 8.537, 0.189], [2.78, 2.354, 10.635], [8.269, 11.942, 9.354], [5.475, 7.266, 12.016], [8.21, 7.983, 3.057], [7.371, 9.367, 10.273], [0.388, 3.844, 11.393], [5.743, 6.314, 9.44], [4.488, 7.511, 7.375], [3.534, 11.864, 8.257], [2.604, 7.714, 9.133], [12.623, 5.331, 4.016], [0.619, 10.955, 11.669], [5.791, 12.586, 0.799], [3.208, 1.745, 7.777], [7.924, 11.306, 12.091], [2.303, 4.504, 4.425], [10.095, 7.506, 0.599], [6.33, 5.328, 6.824], [3.957, 8.924, 5.044], [9.416, 9.769, 8.436], [10.366, 0.676, 5.995], [1.682, 10.078, 4.731], [4.331, 6.121, 4.953], [10.432, 7.527, 7.327], [11.154, 5.231, 6.059], [6.375, 7.741, 5.403], [10.929, 2.864, 10.282], [4.809, 8.833, 9.743], [11.226, 2.683, 7.493], [4.724, 2.316, 12.403], [9.295, 1.127, 3.718], [8.91, 1.777, 8.894], [5.189, 3.644, 5.173], [0.809, 2.464, 8.977], [1.06, 12.504, 1.201], [3.066, 0.047, 12.344], [6.937, 10.483, 1.942], [9.63, 0.713, 11.319], [1.661, 0.05, 9.773], [2.576, 9.739, 7.29], [2.928, 10.491, 10.48], [8.652, 9.054, 5.878], [8.519, 11.756, 6.58], [7.516, 5.933, 1.216], [10.158, 9.946, 11.321], [6.926, 5.522, 3.818]], "Y": [[7.235, 2.879, 1.961], [12.514, 5.58, 8.987], [3.936, 12.003, 5.409], [11.263, 12.425, 9.082], [11.076, 7.994, 4.031], [1.779, 2.791, 1.258], [12.585, 9.387, 1.427], [6.245, 1.218, 7.117], [12.636, 9.304, 9.183], [11.49, 10.369, 6.153], [11.575, 11.997, 3.241], [1.248, 7.171, 6.271], [3.24, 5.194, 11.255], [5.392, 12.463, 10.301], [8.511, 3.236, 5.684], [9.038, 4.878, 8.607], [0.908, 0.302, 6.619], [12.207, 2.454, 4.222], [0.203, 5.72, 1.144], [5.885, 3.268, 9.418], [4.471, 4.649, 2.083], [6.417, 0.434, 3.821], [6.115, 10.284, 7.409], [2.497, 8.278, 12.214], [10.823, 2.421, 0.869], [3.623, 10.688, 2.184], [5.319, 7.897, 2.334], [3.307, 4.644, 7.663], [9.873, 5.026, 2.928], [2.131, 7.326, 3.129]]}}, "structure_relaxed_by_dft": {"cubic_cell_side_angstrom": 12.618, "positions_angstrom": {"W": [[9.609, 9.946, 1.583], [6.413, 10.074, 4.391], [8.583, 3.606, 11.481], [0.16, 1.231, 11.65], [3.053, 2.058, 5.038], [7.194, 1.564, 11.909], [8.898, 10.934, 3.965], [0.785, 3.685, 6.494], [9.963, 7.618, 9.934], [10.981, 11.902, 0.233], [5.379, 9.838, 12.142], [1.828, 0.049, 3.656], [7.6, 7.611, 8.171], [6.201, 4.503, 12.063], [8.712, 0.049, 1.64], [11.951, 7.912, 11.586], [3.776, 1.084, 2.123], [10.415, 5.389, 11.594], [8.711, 6.317, 5.649], [7.927, 6.401, 11.059], [7.67, 8.485, 0.191], [2.729, 2.409, 10.625], [8.225, 11.926, 9.29], [5.48, 7.181, 11.887], [8.185, 7.924, 3.061], [7.441, 9.459, 10.275], [0.382, 3.8, 11.366], [5.75, 6.219, 9.319], [4.532, 7.469, 7.305], [3.473, 11.85, 8.239], [2.658, 7.778, 9.094], [0.001, 5.199, 3.954], [0.647, 10.977, 11.671], [5.829, 12.553, 0.845], [3.188, 1.757, 7.803], [7.978, 11.31, 12.085], [2.346, 4.432, 4.486], [10.047, 7.456, 0.658], [6.341, 5.264, 6.822], [3.944, 8.862, 4.954], [9.426, 9.796, 8.357], [10.495, 0.542, 6.014], [1.722, 10.035, 4.627], [4.316, 6.085, 4.924], [10.488, 7.516, 7.282], [11.161, 5.226, 6.074], [6.422, 7.692, 5.373], [10.889, 2.914, 10.247], [4.904, 8.747, 9.679], [11.145, 2.705, 7.481], [4.669, 2.328, 12.409], [9.238, 1.078, 3.859], [8.926, 1.841, 8.876], [5.166, 3.6, 5.099], [0.776, 2.501, 8.972], [1.011, 12.534, 1.191], [3.015, 0.151, 12.353], [6.919, 10.401, 1.907], [9.571, 0.748, 11.288], [1.695, 0.105, 9.842], [2.688, 9.635, 7.201], [2.917, 10.366, 10.32], [8.676, 9.041, 5.856], [8.516, 11.746, 6.563], [7.495, 5.925, 1.205], [10.24, 9.9, 11.388], [6.871, 5.456, 3.831]], "Y": [[7.214, 2.865, 2.036], [12.498, 5.635, 9.018], [3.936, 11.907, 5.399], [11.25, 12.424, 9.072], [11.104, 7.875, 4.027], [1.677, 2.889, 1.368], [0.062, 9.485, 1.559], [6.143, 1.178, 7.108], [0.063, 9.346, 9.075], [11.545, 10.289, 6.073], [11.56, 11.979, 3.263], [1.233, 7.116, 6.229], [3.223, 5.215, 11.268], [5.355, 12.424, 10.33], [8.458, 3.209, 5.731], [9.046, 4.904, 8.568], [0.93, 0.247, 6.642], [12.133, 2.408, 4.276], [0.059, 5.798, 0.983], [5.942, 3.227, 9.433], [4.41, 4.628, 2.032], [6.363, 0.413, 3.849], [6.111, 10.278, 7.399], [2.494, 8.319, 12.178], [10.78, 2.446, 0.953], [3.607, 10.652, 2.131], [5.254, 7.819, 2.251], [3.315, 4.628, 7.659], [9.809, 5.022, 2.971], [2.057, 7.217, 3.055]]}}, "notes_on_the_results": {"why_null": "Values of youngs_modulus_gpa, bulk_modulus_gpa and shear_modulus_gpa that aren't known to be sound are left out."}, "run_times": ["melt and quench on the learned potential PET-MAD-S 1.6, 6 runs (97 to 103 atoms): 4,316 to 4,996 s each on 4 vCPUs (Intel Xeon).", "r²SCAN relaxation in VASP, 6 runs (97 to 103 atoms): 1,431 to 3,894 s each on 16 vCPUs (AMD EPYC, Intel Xeon).", "r²SCAN elastic constants in VASP, 6 runs (97 to 103 atoms): 1,515 to 4,755 s each on 16 vCPUs (AMD EPYC, Intel Xeon)."]}